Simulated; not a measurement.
{"formula": "KAgYBr6", "space_group": "C2", "property": "effective masses", "method": {"name": "r²SCAN+rVV10 without spin–orbit coupling or phonons, as the bare bands' conductivity masses, averaged over each edge's carriers at 300 K", "program": "The DFT code and BoltzTraP2 26.3.1"}, "notes": ["A carrier's mass is the harmonic mean over directions.", "The distance to the next band is the least at one k-point, among the states within 0.1 eV of the edge.", "The moments are held in their order, which a real crystal may have lost at 300 K. Another order, even of nearly the same energy, can halve or double a heavy mass.", "Values are capped at 50 mₑ. A heavier mass is only rough, and the interpolation's noise can make it far too light.", "The remaining notes are on the crystal's structure and ground state.", "Without a U, the gap in r²SCAN+rVV10 of a compound with moments on an open d shell can be several times too narrow.", "r²SCAN+rVV10 can choose the wrong magnetic order, or give one to a crystal that really has none."], "caution": "Some of these results are doubtful; see the notes after them.", "values": {"electron_mass_mₑ": 7.0, "electron_masses_by_direction_mₑ": {"along b": 2.9, "normal to the ab plane": 13, "along a": "over 50"}, "electron_density_of_states_mass_mₑ": 6.2, "effective_density_of_conduction_states_at_300_K_per_cm3": 3.9e+20, "distance_to_the_next_conduction_band_of_its_spin_eV": 3.71, "hole_mass_mₑ": 7.3, "hole_masses_by_direction_mₑ": {"along b": 3.2, "at 12° from the normal to the ab plane": 14, "at 12° from a": 39}, "hole_density_of_states_mass_mₑ": 8.5, "effective_density_of_valence_states_at_300_K_per_cm3": 6.2e+20, "distance_to_the_next_valence_band_of_its_spin_eV": 0.12}, "structure": {"cell": {"a": 7.454, "b": 11.746, "c": 6.976, "beta": 94.93}, "sites": [["K", "2a", 0, 0, 0], ["Ag", "2b", 0, 0.3199, 0.5], ["Y", "2b", 0, 0.6664, 0.5], ["Br", "4c", 0.1208, 0.4802, 0.7375], ["Br", "4c", 0.1845, 0.804, 0.7602], ["Br", "4c", 0.187, 0.1655, 0.7034]], "relaxed_in": "r²SCAN+rVV10", "starting_structure": "a calculated one from the Alexandria database"}, "ground_state": {"method": "r²SCAN+rVV10", "program": "dft", "energy_above_hull_meV_per_atom": 53, "magnetic_order": "antiferromagnetic"}, "notes_on_the_results": {"notes": ["Electrons: 2.88 mₑ along b, 13.3 normal to the ab plane and 120 along a, with a harmonic mean of 6.96. Their density-of-states mass, with all bands and valleys, is 6.21 mₑ. At the edge's own wavevector, the next band of its spin lies 3.95 eV higher. Among the states within 0.1 eV of the edge, that vertical distance falls to about 3.71 eV.", "The gap of these bands, 0.44 eV, is well under HSE06's, 1.17, so their edges may be other states than the real ones, or have other shapes.", "The magnetic cell is twice as large as the crystal's primitive cell. That folds the bands, so the next band can be the same one, brought from another wavevector."], "on_the_method": {"known_error": "We have no test on magnets or on bands as narrow as its electrons' and holes', whose masses depend strongly on the functional, and whose real carriers often hop as small polarons."}}, "run_times": {"this_property": ["r²SCAN+rVV10 single point with band energies, 6 runs (18 atoms, 64 k-points, spin-polarised): from 31 s (bands at 1 k-point) to 5.2 min (bands at 320 k-points) on 16 vCPUs (Intel Xeon), summing to 12 min.", "BoltzTraP2, band interpolation and Boltzmann transport (18 atoms, 8 bands, 253 irreducible k-points): 5 s on 4 vCPUs (AMD EPYC).", "Together these used 3.2 vCPU-hours."]}}